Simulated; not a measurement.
{"material": "Pm-3m BaZrO₃(110) on Fm-3m CoSi₂(110)", "what": "A dielectric film's permittivity, and the inverse capacitance of its ideal interface, calculated in r²SCAN+rVV10", "check_against_measurements": "The interface capacitance from this method failed its check against measurements, so it is only an ideal, abrupt interface's and shouldn't be taken for a real device's. On six measured capacitors it did worse than guessing, being about 60 m²/F too low for two of amorphous Al₂O₃, for which sapphire stood in, and from 7 too low to 9 too high for the others. The permittivities were far better than guessing, but also missed the bars that were set beforehand: the static one through a few crystals with soft modes, and the electronic one narrowly.", "cell": {"method": "Both lattices are from r²SCAN+rVV10 in VASP, and the electrode is strained to fit the film. This is the pair's smallest fit, whose faces needn't be those that would grow. The learned potential PET-MAD, with D3's dispersion, relaxed 32 placings and chose the endings and how the two lie. r²SCAN+rVV10 in our DFT code then relaxed the stack to 0.01 eV/Å, within any symmetry that it nearly had, and with the electrode's last 3 Å held where that potential left it. The DFT runs have no spin. It wasn't searched for unstable modes, and nothing tests whether the two would react.", "film": {"bulk_lattice_lengths_A": [4.195, 4.195, 4.195], "atoms": 120, "thickness_between_outer_atoms_A": 23.2, "plane_at_the_interface_before_relaxing": "3 O"}, "electrode": {"bulk_lattice_lengths_A": [5.308, 5.308, 5.308], "atoms": 72, "thickness_between_outer_atoms_A": 9.7, "plane_at_the_interface_before_relaxing": "4 Co and 8 Si", "strain_in_the_plane": "−3.2% and −3.2%"}, "shortest_distance_across": "1.72 Å, from the electrode's Si to the film's O"}, "definitions": "The permittivity is along the film's normal. For a film of thickness t, 1/C per area is t/(ε ε₀) plus this one interface's inverse capacitance, and a capacitor's other interface adds its own. t counts from where the film would begin if all its atoms had the density of its middle, and each Å by which that plane is moved into the film adds 11.29/ε m²/F. A negative value only means that the film acts thinner than t. The added oxide thickness is the same quantity in Å of SiO₂. The electrode's imperfect screening is included. A small part of that, the Fermi level's rise within its bands, was worked out from its levels outside the program. Here t counts from 1.18 Å above the electrode's highest atom. Our DFT code's own output counts t from the input's dielectric_boundary, midway between the two sides, and lacks that small part, so it prints another value.", "with_relaxed_ions": {"method": "r²SCAN+rVV10, on 4×3 k-points with 0.15 eV of Gaussian smearing. A charged sheet over the film draws in 3×10¹² holes per cm², and the values come from a straight line through the potential's change in the film. The ions relax in its field, at 0 K, with the film free along its normal and in shear but clamped in its plane. Constant forces cancel those that the first relaxation left. Electrons were tried first, with frozen ions, and gave no value.", "program": "Our DFT code (PAW, 500 eV)", "known_error": "The permittivity was a median of 4% from measurements at room temperature, on 39 crystals, but four of the five measured above 30 came out 18 to 110% too high. The inverse capacitance failed its check, and in trials on about 40 stacks a thicker film, a tighter relaxation or an electrode's finer k-mesh moved it by up to 0.8 m²/F, but for one that then fell into another structure. Along one direction, this crystal's permittivity was 37% too high in a stack and 42% in the bulk.", "warnings": ["Some of these results are doubtful; see the notes after them."], "why_null": "The film is too thin or uneven for one permittivity, which varies by 4% in its middle.", "errors_from_the_lines_bend_and_any_leak_alone": {"permittivity": 2.0, "inverse_capacitance_m2_per_F": 0.1}, "static_permittivity": null, "inverse_interface_capacitance_m2_per_F": 0.6, "added_oxide_thickness_A": 0.2, "notes_on_the_results": {"warnings": ["The gate stack's results may be inaccurate because the permittivity varies by 3.6% near the middle of the film. Use a thicker film of one material.", "So high a permittivity rests on a soft mode, and is very sensitive to the lattice and the temperature."]}}, "with_frozen_ions": {"method": "r²SCAN+rVV10, on 4×3 k-points with 0.15 eV of Gaussian smearing. A charged sheet over the film draws in 3×10¹² holes per cm², and the values come from a straight line through the potential's change in the film. The ions are frozen. Electrons were tried first, with frozen ions, and gave no value.", "program": "Our DFT code (PAW, 500 eV)", "known_error": "The permittivity was 5% too high on average, against 36 measured crystals. This inverse capacitance wasn't compared with measurements. A k-mesh twice as fine moved it by up to 0.3 m²/F on ten electrodes. VASP repeated it within 0.5 on five of the six stacks that had a value in both codes.", "errors_from_the_lines_bend_and_any_leak_alone": {"permittivity": 0.04, "inverse_capacitance_m2_per_F": 0.3}, "electronic_permittivity": 4.53, "inverse_interface_capacitance_m2_per_F": -2.5, "added_oxide_thickness_A": -0.9}, "bulk_crystal": {"method": "The dielectric response of the film's bulk crystal in r²SCAN+rVV10, along the film's normal, at 0 K and in a fixed cell", "program": "our DFT code", "known_error": "Against measurements, the electronic value was 5% too high on average (41 crystals). The static one was a median of 5% off (43), but up to 60% too high where a mode is soft, and over three times too high in rutile.", "pressure_at_this_lattice_GPa": -0.2, "static_permittivity": 50.1, "electronic_permittivity": 4.51}, "structure": {"about": "As relaxed above. The first 120 atoms are the film's.", "cell_in_the_plane_A": [[4.195, 5.932], [-8.389, 5.932]], "symbols": "O Ba Zr O O O Ba Zr O O O Ba Zr O O O Ba Zr O O O Ba Zr O O O Ba Zr O O O Ba Zr O O O Ba Zr O O O Ba Zr O O O Ba Zr O O O Ba Zr O O O Ba Zr O O O Ba Zr O O O Ba Zr O O O Ba Zr O O O Ba Zr O O O Ba Zr O O O Ba Zr O O O Ba Zr O O O Ba Zr O O O Ba Zr O O O Ba Zr O O O Ba Zr O O O Ba Zr O O Co Si Si Co Si Si Co Si Si Co Si Si Co Si Si Co Si Si Co Si Si Co Si Si Co Si Si Co Si Si Co Si Si Co Si Si Co Si Si Co Si Si Co Si Si Co Si Si Co Si Si Co Si Si Co Si Si Co Si Si Co Si Si Co Si Si Co Si Si Co Si Si", "positions_A": "-1.90 7.76 40.12; -4.00 8.98 39.18; -1.90 6.18 39.04; -4.00 5.81 39.17; -1.90 10.24 37.78; -1.90 7.23 37.38; -4.00 5.98 36.08; -1.90 8.98 36.15; -4.00 8.92 36.14; -1.90 7.54 34.56; -6.09 4.56 34.73; -4.00 8.95 33.17; -1.90 6.00 33.16; -4.00 5.96 33.17; -6.09 4.45 31.73; -1.90 7.41 31.63; -3.99 5.98 30.20; -1.90 8.95 30.20; -4.00 8.95 30.20; -1.90 7.49 28.69; -6.09 4.53 28.75; -4.00 8.95 27.24; -1.90 5.98 27.24; -3.99 5.98 27.24; -6.09 4.47 25.79; -1.90 7.44 25.73; -3.99 5.98 24.28; -1.90 8.95 24.28; -3.99 8.94 24.30; -1.89 7.50 22.76; -6.09 4.53 22.83; -3.99 8.96 21.31; -1.90 6.00 21.33; -4.00 5.99 21.36; -1.89 10.38 19.89; -1.91 7.38 19.75; -3.97 6.08 18.51; -1.85 9.01 18.36; -4.00 8.99 18.63; -5.77 4.66 17.03; -6.09 7.76 40.12; 0.20 3.05 39.18; -6.09 6.18 39.04; -4.00 11.74 39.17; 2.30 4.31 37.78; -6.09 7.23 37.38; 0.20 0.04 36.08; 2.30 3.05 36.15; 0.20 2.98 36.14; -6.09 7.54 34.56; 2.30 4.56 34.73; 0.20 3.02 33.17; -6.09 6.00 33.16; 0.20 0.03 33.17; 2.30 4.45 31.73; -6.09 7.41 31.63; 0.20 0.05 30.20; 2.30 3.02 30.20; 0.20 3.01 30.20; -6.09 7.50 28.69; 2.30 4.53 28.75; 0.20 3.02 27.23; -6.09 5.98 27.24; 0.20 0.05 27.24; 2.30 4.48 25.78; -6.09 7.43 25.72; 0.20 0.05 24.28; 2.30 3.02 24.27; 0.20 3.02 24.30; -6.10 7.51 22.75; 2.30 4.53 22.82; 0.20 3.01 21.29; -6.10 5.98 21.33; 4.40 5.97 21.36; 2.29 4.47 19.84; -6.12 7.36 19.72; 4.35 5.92 18.45; -6.11 8.91 18.34; 0.22 2.98 18.59; 2.18 4.65 16.91; -1.90 1.83 40.12; -4.00 3.05 39.18; 2.30 6.18 39.04; 0.20 5.81 39.17; -1.90 4.31 37.78; 2.30 7.23 37.38; 0.20 5.98 36.08; -1.90 3.05 36.15; 0.20 8.92 36.14; -1.90 1.61 34.56; -1.90 4.56 34.73; -4.00 3.02 33.17; 2.30 6.00 33.16; 0.20 5.96 33.17; -1.90 4.45 31.73; -1.90 1.48 31.63; 0.20 5.98 30.20; -1.90 3.02 30.20; -3.99 3.01 30.20; -1.90 1.56 28.69; -1.90 4.52 28.75; -3.99 3.02 27.24; 2.30 5.98 27.24; 0.20 5.98 27.24; -1.90 4.48 25.77; -1.90 1.50 25.72; 0.20 5.98 24.27; -1.90 3.02 24.27; -3.99 3.01 24.30; -1.89 1.57 22.74; -1.90 4.52 22.81; -3.99 3.02 21.31; 2.30 5.98 21.31; 0.20 5.99 21.36; -1.87 4.48 19.82; 2.32 7.36 19.70; 0.21 5.98 18.54; -1.89 3.05 18.32; 0.18 8.81 18.66; -2.57 4.58 16.99; 2.09 4.61 6.00; -6.25 8.28 6.05; -0.05 3.90 6.05; -1.05 4.61 8.00; 1.08 5.32 7.89; -5.28 9.82 7.89; 2.09 4.61 9.84; -6.27 8.29 9.89; -0.04 3.89 9.90; -1.06 4.60 11.84; 1.07 5.32 11.79; -5.27 9.83 11.78; 2.12 4.60 13.73; -6.28 8.30 13.72; -0.03 3.90 13.77; -1.01 4.64 15.70; 1.09 5.31 15.57; -5.21 9.82 15.58; -2.10 7.57 6.00; -2.05 5.31 6.05; -4.25 6.87 6.05; -5.25 7.57 8.00; -3.12 8.29 7.89; -1.09 6.85 7.89; -2.10 7.57 9.83; -2.07 5.32 9.90; -4.23 6.85 9.88; -5.26 7.57 11.80; -3.13 8.30 11.75; -1.08 6.84 11.76; -2.12 7.56 13.64; -2.06 5.33 13.76; -4.24 6.88 13.71; -5.30 7.61 15.68; -3.16 8.20 15.60; -1.08 6.94 15.57; 0.00 1.64 6.00; -4.15 11.24 6.05; 2.04 6.87 6.05; 1.04 7.57 8.00; -1.02 2.36 7.89; -7.38 6.85 7.89; -0.01 1.64 9.83; -4.17 11.26 9.88; 2.06 6.85 9.90; 1.04 7.57 11.81; -1.03 2.36 11.75; -7.38 6.85 11.75; -0.01 1.65 13.65; -4.15 11.24 13.74; 2.07 6.85 13.72; 1.06 7.56 15.64; -1.00 2.31 15.62; -7.37 6.85 15.53; -4.20 4.61 6.00; 0.05 8.28 6.05; -2.15 9.83 6.05; -3.15 10.54 8.00; -5.21 5.32 7.89; -3.18 3.89 7.89; -4.20 4.61 9.86; 0.03 8.30 9.88; -2.13 9.82 9.89; -3.14 10.54 11.81; -5.21 5.32 11.81; -3.19 3.89 11.82; -4.20 4.61 13.83; 0.00 8.26 13.71; -2.13 9.79 13.70; -3.11 10.47 15.63; -5.26 5.45 15.57; -3.13 3.79 15.56"}, "run_times": ["structure search with the learned potential PET-MAD and D3 (192 atoms): 293 s on 16 vCPUs (AMD EPYC).", "r²SCAN+rVV10 relaxation of the stack in our DFT code (192 atoms): 932 s on 32 vCPUs (AMD EPYC).", "r²SCAN+rVV10 gating of the stack with frozen ions in our DFT code, 2 runs (192 atoms): 775 to 809 s each on 32 vCPUs (AMD EPYC).", "r²SCAN+rVV10 gating of the stack with relaxed ions in our DFT code (192 atoms): 6,221 s on 60 vCPUs (Intel Xeon).", "r²SCAN+rVV10 dielectric response of the bulk crystal in our DFT code (5 atoms): 16 s on 16 vCPUs (AMD EPYC)."]}